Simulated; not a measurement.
{"formula": "Sn2S3", "space_group": "Pnma", "property": "a calculation that gave no result", "of": {"calculation": "a search for hops corrected by DFT", "settings": {"ion": "S", "by": "interstitial", "charge": 0, "directions": 3}}, "method": {"name": "a search for hops corrected by DFT, for the crystal as relaxed in r²SCAN+rVV10", "program": "UPET 0.3.1, and the DFT code"}, "caution": "The crystal's structure or ground state is in some doubt; see the notes after the results.", "structure": {"cell": {"a": 8.974, "b": 3.758, "c": 14.084}, "sites": [["Sn", "4c", 0.0213, 0.25, 0.1682], ["Sn", "4c", 0.163, 0.25, 0.5517], ["S", "4c", 0.0199, 0.25, 0.3935], ["S", "4c", 0.1633, 0.25, 0.996], ["S", "4c", 0.2844, 0.25, 0.7122]], "relaxed_in": "r²SCAN+rVV10", "starting_structure": "a measured one from the Crystallography Open Database"}, "ground_state": {"method": "r²SCAN+rVV10", "program": "dft", "energy_above_hull_meV_per_atom": 0, "magnetic_order": "none"}, "notes_on_the_results": {"notes": ["No barrier is given for interstitial S in a neutral cell in all three directions, since one candidate hop's saddle wasn't reached or wasn't sought, and the learned potential's rough energy halfway along it, 0.39 eV in this supercell, leaves open that this hop gives a lower path, once 0.14 eV is allowed for that energy's error. The search ran in the learned potential PET-MAD, in a supercell of 80 atoms that repeats every 11.7 Å, with the crystal's lattice held. The supercell is neutral, but its interstitial may pass charge to the crystal's bands, and a real one may be charged. As the potential relaxes it in this supercell, without DFT, the interstitial can rest in several forms. Form A is a pair of S atoms 2.02 Å apart that share one S3 site. Form B, which is 0.09 eV higher, is at (0.18, 0.25, 0.88), with 2 Sn at 2.81 Å, 1 S at 2.01 Å and 1 more S at 2.77 Å. Form C, which is 0.11 eV higher, is at (0.21, 0.25, 0.82), with 2 Sn at 2.91 Å, 1 S at 2.01 Å and 1 more S at 2.77 Å. Form D, which is 0.25 eV higher, is a pair of S atoms 2.00 Å apart that share one S2 site. Form E, which is 0.25 eV higher, is a pair of S atoms 1.99 Å apart that share one S1 site. Form F, which is 0.27 eV higher, is at (0.17, 0.06, 0.82), with 1 Sn at 2.53 Å and 1 S at 2.05 Å. Form G, which is 0.36 eV higher, is a pair of S atoms 2.01 Å apart that share one S3 site. Form H, which is 0.51 eV higher, is a pair of S atoms 1.99 Å apart that share one S2 site. In r²SCAN+rVV10, form A is the lowest, and form B is 0.10 eV higher, form C is 0.17 eV higher, form F is 0.17 eV higher, form E is 0.19 eV higher, form D is 0.24 eV higher and form H is 0.49 eV higher. As DFT relaxed form F, an atom moved 0.8 Å, so its energy may be another form's. Energies are counted from the interstitial's lowest form, and the potential's values, in the same supercell, are in brackets. Those values, all of the potential's other figures below and the lengths of the hops come from structures that the potential relaxed and DFT didn't. The interstitial's hops calculated in r²SCAN+rVV10 are one from form E to form D, in which 3 atoms move, but not in step, by 1.96, 1.21 and 0.78 Å, with its saddle at 0.61 eV (0.62); one from form E to form G, in which 3 atoms move together, by 2.15, 1.24 and 0.86 Å, at 0.65 eV (0.61); one from form B to form D, in which 2 atoms move together, by 1.10 and 0.78 Å, at 0.73 eV (0.67); one from form D to form H, in which the interstitial only turns in place, 2 atoms moving by 1.05 and 0.91 Å, at 0.73 eV (0.72); one from form C to form G, in which the interstitial only turns in place, 2 atoms moving by 1.31 and 0.92 Å, at 0.76 eV (0.66). For the form that is 0.24 eV higher, the form that is 0.49 eV higher and the saddle at 0.61 eV, DFT's energy is that of a structure which the potential relaxed and DFT didn't. The potential's own energies, on structures that it relaxed and DFT didn't, give 0.72 eV in this supercell. Taken as they stand, DFT's give a path in all three directions at 0.76 eV. That figure is at best an upper limit, and doesn't count as a value. The path also needs 2 other kinds of hop, with lower saddles, which only the potential calculated. The potential's own figures are also in doubt, since the interstitial's forms shift against each other by 0.19 eV between supercells of 80 and 320 atoms. Within one search, any second potential only recalculates the energies, with no atom moved, and its figures aren't given here.", "The remaining notes are on the crystal's structure and ground state.", "At its size, the gap in r²SCAN+rVV10 is typically 20 to 40% too narrow, by our tests, and can be under half the real one."]}, "run_times": {"this_calculation": ["The learned potential PET-MAD, relaxations and nudged elastic bands for an interstitial's hops, then single points of the smaller cell in PET-OMat (81 atoms, at least 21 paths, minima and saddles relaxed again with 321 atoms): 2.1 h on 16 vCPUs (AMD EPYC).", "The learned potential PET-MAD, finite-difference Hessian to precondition DFT's steps, 12 runs (81 atoms): 76 s to 1.8 min each on 4 vCPUs (AMD EPYC), summing to 18 min.", "r²SCAN+rVV10 single point, 25 runs (81 atoms, 4 k-points, spin-polarised): 26 to 53 s each on 16 vCPUs (AMD EPYC), summing to 16 min.", "Together these used 39 vCPU-hours."]}}